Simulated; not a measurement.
{"formula": "Sr2PdAu4Sn3", "space_group": "P-4m2", "property": "orbital make-up of the electronic states", "method": {"name": "r²SCAN, with Löwdin's projections of the states", "program": "our DFT code", "known_error": "In our tests on 61 crystals, our DFT code and VASP agreed within 0.05 eV on a centre and 1 point on a share nine times in ten, but another choice of orbitals often changes a share by 10 to 60% of itself, and typically moves a centre by 0.1 eV, or by 0.3 for an early metal's d and 0.7 for a metal's p."}, "notes": ["Our DFT code projects the states on free atoms' orbitals, made orthogonal by Löwdin's method, and our own script averages over energy, so counts and shares are approximate.", "A shell's centre is the mean energy of the middle 80% of its filled states, over all its element's atoms, and its marks are the means around their 10% and 90% points. Its count includes its share of the bonds, so a formally empty shell has one too.", "Energies are from the Fermi level, and states are counted down to −12 eV, or −17 for Sn 5s and Sn 5p. A shell may have gaps between its marks, so its centre is a mean and needn't be a level. Weight in a distant band can pull a mark far out, and the centre too.", "Densities of states are of both spins, and are converged to about 5%, except beside narrow peaks and in dips. Those at the Fermi level are averaged over about 0.1 eV, so beside a steep edge they take in its tail.", "The rest of the states lies in shells that aren't named, such as most elements' outer s, or in no orbital, as between the atoms. Most metals' empty p shells aren't projected on, so their neighbours' counts and shares take in part of that weight.", "The empty d shell of Sr is projected on for the shares, and not for the counts.", "The d shell of Sr is wide enough to take in part of the neighbours' states, so its weight at the Fermi level can be too high.", "These states are calculated without spin–orbit coupling, which would split Au 5d and Sn 5p."], "structure": {"cell": {"a": 4.585, "c": 11.426}, "sites": [["Sr", "2g", 0, 0.5, 0.243], ["Pd", "1a", 0, 0, 0], ["Au", "1c", 0.5, 0.5, 0.5], ["Au", "1d", 0, 0, 0.5], ["Au", "2g", 0, 0.5, 0.8653], ["Sn", "1b", 0.5, 0.5, 0], ["Sn", "2g", 0, 0.5, 0.6321]], "relaxed_in": "r²SCAN", "starting_structure": "a calculated one from the Alexandria database"}, "values": {"filled_shells": {"Pd 4d": {"electrons_per_atom": 9.5, "centre_eV": -2.1, "lower_mark_eV": -4.4, "upper_mark_eV": -1.1}, "Au 5d": {"electrons_per_atom": 9.7, "centre_eV": -4.88, "lower_mark_eV": -5.8, "upper_mark_eV": -3.4}, "Sn 5s": {"electrons_per_atom": 1.6, "centre_eV": -7.54, "lower_mark_eV": -9.4, "upper_mark_eV": -2.0}, "Sn 5p": {"electrons_per_atom": 3.2, "centre_eV": -2.98, "lower_mark_eV": -5.9, "upper_mark_eV": -0.4}}, "states_at_the_fermi_level_per_eV_per_atom": 0.41, "mean_states_per_eV_per_atom_in_ranges_from_the_fermi_level": {"−1.5 to 0 eV": 0.54, "−0.3 to 0 eV": 0.45, "0 to 0.3 eV": 0.38, "0 to 1.5 eV": 0.34}, "shares_at_the_fermi_level_percent": {"Sn 5p": 45, "Sr 4d": 18, "Au 5d": 11, "Pd 4d": 8, "Sn 5s": 4, "the rest": 14}, "states_at_the_fermi_level_per_eV_per_atom_of_its_element": {"Sr 4d": 0.37, "Pd 4d": 0.33, "Au 5d": 0.11, "Sn 5s": 0.051, "Sn 5p": 0.63}}, "ground_state": {"method": "r²SCAN", "program": "our DFT code", "energy_above_hull_meV_per_atom": 62, "magnetic_order": "none"}, "repeats": [{"of": "the analysis of the shells", "report": ["Our own script projected VASP's r²SCAN states of our DFT code's structure on free atoms' orbitals, made orthogonal by Löwdin's method, so counts and shares are approximate.", "Filled states per atom, of the shells that this analysis covers, with their centre, and in brackets their mean energies around the 10% and the 90% mark: Pd 4d, 9.5 electrons at −2.08 eV (−4.38 to −1.09); Au 5d, 9.7 electrons at −4.91 eV (−5.81 to −3.43); Sn 5s, 1.6 electrons at −7.50 eV (−9.38 to −1.97); Sn 5p, 3.2 electrons at −2.97 eV (−5.95 to −0.41).", "Energies are from the Fermi level, and states are counted down to −12 eV, or −17 for Sn 5s and Sn 5p. A shell may have gaps between its marks, and a little weight in a distant band can pull either one far out."]}, {"of": "the analysis of the Fermi level", "report": ["Our own script projected VASP's r²SCAN states of our DFT code's structure on free atoms' orbitals, made orthogonal by Löwdin's method, so counts and shares are approximate.", "States at the Fermi level, per eV and per atom of each element: Sr 4d 0.395, Pd 4d 0.352, Au 5d 0.118, Sn 5s 0.055 and Sn 5p 0.661. So the states there are 18% Sr 4d, 8% Pd 4d, 11% Au 5d, 4% Sn 5s, 45% Sn 5p and 14% in other orbitals. The d shell of Sr is wide enough to take in part of its neighbours' states, so its share can be too high.", "All the states, of both spins, per eV and atom: 0.437 at the Fermi level. Below it they average 0.449 over 0.3 eV and 0.544 over 1.5 eV, and above it 0.376 and 0.344.", "Within 1.5 eV of the Fermi level, and averaged over about 0.1 eV, that density is highest (0.82) at −1.15 eV, and stays above half of that from −2.63 to +0.08 eV, which reaches beyond those 1.5 eV. It is lowest (0.26) at +1.25 eV."]}], "notes_on_the_results": {"notes": ["Within 1.5 eV of the Fermi level the density of states, per eV and atom and averaged over about 0.1 eV, is highest (0.81) at −1.15 eV. It stays above half of that from −2.63 to +0.08 eV, which reaches beyond those 1.5 eV. Within 1.5 eV of the Fermi level it is lowest (0.26) at +1.25 eV."]}, "run_times": {"this_property": ["Our DFT code, r²SCAN single point with density of states, 2 runs (10 atoms, 192 k-points, 1,176-point k-mesh for the density of states): 27 to 78 s each on 16 vCPUs.", "Of these, the runs added for the analysis of the shells (methods run: r²SCAN) used 21 vCPU-minutes.", "Of these, the runs added for the analysis of the Fermi level (methods run: r²SCAN) used 7.2 vCPU-minutes.", "A calculation may also rest on runs that weren't added for it."]}}